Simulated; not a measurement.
{"formula": "Ac2MgH8", "space_group": "Imm2", "property": "relaxed structure and formation energy", "method": {"name": "r²SCAN", "program": "dft", "known_error": "On compounds other than oxides and halides in our tests, it missed measured formation enthalpies by 0.06 eV per atom and volumes by 1.6% on average."}, "notes": ["A learned potential took the relaxation's first steps, and DFT finished it. No distortion of lower symmetry was looked for, except any that an order of spins or orbitals brings, so the crystal may be unstable against one.", "The values with spin–orbit coupling rest on a further run, with no atom moved. All the others leave it out.", "The hull is built from a list of measured and predicted phases of these elements, in the same method. Most of those were relaxed by a learned potential and then loosely by DFT, which in a few left the potential's cell as it was.", "The formation energy leaves out zero-point energy, which matters with so much hydrogen.", "A label such as H1 counts that element's sites, in the structure's order.", "The formation energy is relative to fcc Ac, hcp Mg and H₂ molecules.", "Our list of phases has no other structure of this formula, so none was compared.", "Actinium has no stable isotope, so this crystal is radioactive.", "The gap in r²SCAN is typically 20 to 30% too narrow, by our tests."], "values": {"formation_energy_eV_per_atom": -0.531, "energy_above_hull_meV_per_atom": 32, "cohesive_energy_eV_per_atom": 3.03, "band_gap_eV": 2.5, "gap_is_direct": false, "least_direct_gap_eV": 3.11, "density_g_per_cm3": 6.12, "volume_Å3_per_atom": 12.01, "magnetic_order": "none", "formation_energy_with_spin_orbit_eV_per_atom": -0.53, "band_gap_with_spin_orbit_eV": 2.5, "least_direct_gap_with_spin_orbit_eV": 3.1, "dimensions_of_bonding": 3, "is_polar": true, "nearest_neighbours_Å": {"Mg–H": 2.0, "H–H": 2.39, "Ac–H": 2.43}, "neighbours": {"Ac": "12 H at 2.43 to 2.68 Å [AcH₁₂ anticuboctahedron]", "Mg": "6 H (2 at 2.00 and 4 at 2.05 Å) [distorted MgH₆ trigonal prism]", "H1": "1 Mg at 2.00 Å and 2 Ac at 2.43 Å", "H2": "2 H at 2.39 Å and 4 Ac (1 at 2.56, 1 at 2.59 and 2 at 2.65 Å)", "H3": "1 Mg at 2.05 Å and 3 Ac (1 at 2.56, 1 at 2.58 and 1 at 2.68 Å)"}, "shortest_distances_of_other_pairs_Å": {"Ac–Mg": 3.7, "Ac–Ac": 3.85}, "lowest_mixture_of_other_formulas": [{"formula": "AcH3", "space_group": "Fm-3m", "share_of_atoms": 0.727, "formation_energy_eV_per_atom": -0.675, "structure_is_from": "the Materials Project"}, {"formula": "MgH2", "space_group": "P4_2/mnm", "share_of_atoms": 0.273, "formation_energy_eV_per_atom": -0.265, "structure_is_from": "the Materials Project"}], "energy_above_that_mixture_meV_per_atom": 32}, "structure": {"cell": {"a": 5.232, "b": 11.904, "c": 4.242}, "sites": [["Ac", "4d", 0, 0.3281, 0], ["Mg", "2a", 0, 0, 0.1136], ["H", "4c", 0.2501, 0, 0.4703], ["H", "4d", 0, 0.2055, 0.4965], ["H", "8e", 0.2416, 0.1293, 0.0026]], "relaxed_in": "r²SCAN", "before_relaxation": {"source": "a calculated one from the Alexandria database", "space_group": "Imm2", "cell": {"a": 5.216, "b": 11.819, "c": 4.212}, "sites": [["Ac", "4d", 0, 0.3275, 0], ["Mg", "2a", 0, 0, 0.1114], ["H", "4c", 0.2491, 0, 0.4744], ["H", "4d", 0, 0.2036, 0.4961], ["H", "8e", 0.2424, 0.1306, 0.0018]]}}, "notes_on_the_results": {"notes": ["Through its 12 H, Ac shares faces with 6 Ac, edges with 1 Ac and 3 Mg, and corners with 2 Ac and 2 Mg. Through its 6 H, Mg shares edges with 6 Ac, and corners with 4 Ac.", "No moments survive from a start with parallel spins.", "The band gap is indirect, from a point near k = (0.28, 1, 0) to a point near k = (0, 1, 0.33). The least direct gap lies at Γ. Here k is in the reciprocal axes of the conventional cell."]}, "run_times": {"relaxation_and_ground_state": ["The learned potential PET-MAD, first guess at the structure, which DFT may not use (11 atoms): 13 s on 4 vCPUs (Intel Xeon).", "r²SCAN single point, 3 runs (11 atoms): from 5 s (48 k-points) to 32 s (72 k-points, spin-polarised) on 4 vCPUs (Intel Xeon), summing to 52 s.", "r²SCAN relaxation (11 atoms, 72 k-points, 8 steps): 46 s on 4 vCPUs (Intel Xeon).", "r²SCAN single point with band energies, 2 runs (11 atoms, 72 k-points): 9 s (bands at 28 k-points) and 14 s (bands at 97 k-points) on 4 vCPUs (Intel Xeon).", "r²SCAN+SOC single point with band energies (11 atoms, 48 k-points, bands at 11 k-points): 27 s on 4 vCPUs (Intel Xeon).", "Together these used 11 vCPU-minutes."]}}